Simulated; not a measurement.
{"formula": "Au3InSn3", "space_group": "R-3", "property": "orbital make-up of the electronic states", "method": {"name": "r²SCAN, with Löwdin's projections of the states", "program": "our DFT code", "known_error": "In our tests on 61 crystals, our DFT code and VASP agreed within 0.05 eV on a centre and 1 point on a share nine times in ten, but another choice of orbitals often changes a share by 10 to 60% of itself, and typically moves a centre by 0.1 eV, or by 0.3 for an early metal's d and 0.7 for a metal's p."}, "notes": ["Our DFT code projects the states on free atoms' orbitals, made orthogonal by Löwdin's method, and our own script averages over energy, so counts and shares are approximate.", "A shell's centre is the mean energy of the middle 80% of its filled states, over all its element's atoms, and its marks are the means around their 10% and 90% points. Its count includes its share of the bonds, so a formally empty shell has one too.", "Energies are from the Fermi level, and states are counted down to −12 eV, or −17 for In 5s, In 5p, Sn 5s and Sn 5p. A shell may have gaps between its marks, so its centre is a mean and needn't be a level. Weight in a distant band can pull a mark far out, and the centre too.", "Densities of states are of both spins, and are converged to about 5%, except beside narrow peaks and in dips. Those at the Fermi level are averaged over about 0.1 eV, so beside a steep edge they take in its tail.", "The rest of the states lies in shells that aren't named, such as most elements' outer s, or in no orbital, as between the atoms. Most metals' empty p shells aren't projected on, so their neighbours' counts and shares take in part of that weight.", "These states are calculated without spin–orbit coupling, which would split Au 5d, In 5p and Sn 5p."], "values": {"filled_shells": {"Au 5d": {"electrons_per_atom": 9.6, "centre_eV": -5.09, "lower_mark_eV": -6.1, "upper_mark_eV": -3.9}, "In 5s": {"electrons_per_atom": 1.4, "centre_eV": -5.36, "lower_mark_eV": -9.0, "upper_mark_eV": -0.9}, "In 5p": {"electrons_per_atom": 2.0, "centre_eV": -4.09, "lower_mark_eV": -8.8, "upper_mark_eV": -0.7}, "Sn 5s": {"electrons_per_atom": 1.7, "centre_eV": -6.95, "lower_mark_eV": -9.6, "upper_mark_eV": -1.6}, "Sn 5p": {"electrons_per_atom": 2.5, "centre_eV": -3.4, "lower_mark_eV": -6.9, "upper_mark_eV": -0.5}}, "states_at_the_fermi_level_per_eV_per_atom": 0.37, "mean_states_per_eV_per_atom_in_ranges_from_the_fermi_level": {"−1.5 to 0 eV": 0.39, "−0.3 to 0 eV": 0.34, "0 to 0.3 eV": 0.39, "0 to 1.5 eV": 0.41}, "shares_at_the_fermi_level_percent": {"Sn 5p": 51, "In 5p": 11, "Au 5d": 10, "Sn 5s": 9, "In 5s": 7, "the rest": 12}, "states_at_the_fermi_level_per_eV_per_atom_of_its_element": {"Au 5d": 0.089, "In 5s": 0.18, "In 5p": 0.29, "Sn 5s": 0.077, "Sn 5p": 0.44}}, "structure": {"cell": {"a": 8.092, "c": 18.52}, "sites": [["Au", "18f", 0.0091, 0.3751, 0.4222], ["In", "6c", 0, 0, 0.1642], ["Sn", "18f", 0.0086, 0.2963, 0.6016]], "relaxed_in": "r²SCAN", "starting_structure": "a calculated one from the Alexandria database"}, "ground_state": {"method": "r²SCAN", "program": "our DFT code", "energy_above_hull_meV_per_atom": 104, "magnetic_order": "none"}, "notes_on_the_results": {"notes": ["Within 1.5 eV of the Fermi level the density of states, per eV and atom and averaged over about 0.1 eV, is highest (0.47) at −0.45 eV. Within 1.5 eV of the Fermi level it is lowest (0.33) at −0.20 eV."]}, "run_times": {"this_property": ["Our DFT code, r²SCAN single point with density of states (14 atoms, 6×6×6 k-mesh, 10×10×10 k-mesh for the density of states): 1.9 min on 16 vCPUs (Intel Xeon)."]}}